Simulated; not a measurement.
{"formula": "AgZn3", "space_group": "P6_3/mmc", "property": "electric field gradients and quadrupole couplings", "method": {"name": "r²SCAN", "program": "dft", "known_error": "In our tests on 74 crystals, 83 quadrupole couplings of various elements lay typically 10% from the measured ones, and within 25% four times in five, though small ones can be far off."}, "notes": ["The gradients are for atoms at rest. Vzz is the tensor's principal value of largest size. A coupling is the size of eQVzz/h, for the isotope's tabulated quadrupole moment Q (Stone, IAEA, INDC(NDS)-0833, 2021)."], "caution": "Some of these results are doubtful; see the notes after them.", "values": {"sites": {"Ag": {"Vzz_1e21_V_per_m2": -0.5, "asymmetry": 0.0}, "Zn": {"Vzz_1e21_V_per_m2": -0.56, "asymmetry": 0.89, "Vzz_axis": "along c", "isotope": "67Zn", "quadrupole_coupling_size_MHz": 1.64, "highest_NQR_line_MHz": 0.442}}}, "structure": {"cell": {"a": 5.579, "c": 4.386}, "sites": [["Ag", "2c", "1/3", "2/3", 0.25], ["Zn", "6h", 0.836, 0.672, 0.25]], "relaxed_in": "r²SCAN", "starting_structure": "a calculated one from the Alexandria database"}, "ground_state": {"method": "r²SCAN", "program": "dft", "energy_above_hull_meV_per_atom": 8, "magnetic_order": "none"}, "notes_on_the_results": {"notes": ["At Ag, a coarser mesh of k-points may change the gradient by up to a quarter, or by 0.04 × 10²¹ V/m² where it is small.", "Where the asymmetry is near 1, Vzz's sign and axis say little."]}, "run_times": {"this_property": ["r²SCAN single point with electric field gradients (8 atoms, 4,275 k-points): 19 s on 16 vCPUs (Intel Xeon).", "r²SCAN single point with electric field gradients (8 atoms, 2,160 k-points): 34 s on 4 vCPUs (Intel Xeon).", "Together these used 7.3 vCPU-minutes."]}}